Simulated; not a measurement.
{"formula": "C6HF3N4", "space_group": "P2_12_12_1", "property": "effective masses", "method": {"name": "r²SCAN+rVV10 without spin–orbit coupling or phonons, as the bare bands' conductivity masses, averaged over each edge's carriers at 300 K", "program": "The DFT code and BoltzTraP2 26.3.1"}, "notes": ["A carrier's mass is the harmonic mean over directions.", "The distance to the next band is the least at one k-point, among the states within 0.1 eV of the edge.", "Values are capped at 50 mₑ. A heavier mass is only rough, and the interpolation's noise can make it far too light.", "Coordinates of k are in the reciprocal axes of the conventional cell.", "The remaining notes are on the crystal's structure and ground state.", "In a crystal of molecules, the gap in r²SCAN+rVV10 was typically 35 to 45% narrower than by G₀W₀ in our tests."], "values": {"electron_mass_mₑ": 9.8, "electron_masses_by_direction_mₑ": {"along a": 4.6, "along b": 13, "along c": "over 50"}, "electron_density_of_states_mass_mₑ": 9.4, "effective_density_of_conduction_states_at_300_K_per_cm3": 7.3e+20, "conduction_bottom_at": "near k = (0, 0.42, 0)", "distance_to_the_next_conduction_band_eV": 0.0, "hole_mass_mₑ": 4.0, "hole_masses_by_direction_mₑ": {"along a": 1.4, "along c": 26, "along b": 44}, "hole_density_of_states_mass_mₑ": 5.6, "effective_density_of_valence_states_at_300_K_per_cm3": 3.3e+20, "valence_top_at": "Γ", "distance_to_the_next_valence_band_eV": 0.0}, "structure": {"cell": {"a": 6.168, "b": 7.752, "c": 14.514}, "sites": [["C", "4a", 0.0648, 0.0677, 0.29], ["C", "4a", 0.0855, 0.4808, 0.0832], ["C", "4a", 0.0903, 0.3254, 0.5936], ["C", "4a", 0.1209, 0.3853, 0.0027], ["C", "4a", 0.2088, 0.6099, 0.1247], ["C", "4a", 0.2315, 0.0878, 0.2157], ["H", "4a", 0.2069, 0.8654, 0.3711], ["N", "4a", 0.0775, 0.7771, 0.9307], ["N", "4a", 0.0875, 0.956, 0.3601], ["N", "4a", 0.1114, 0.6631, 0.2039], ["N", "4a", 0.1528, 0.3053, 0.9369], ["F", "4a", 0.0992, 0.0155, 0.7312], ["F", "4a", 0.1504, 0.0515, 0.1321], ["F", "4a", 0.1966, 0.7489, 0.7131]], "relaxed_in": "r²SCAN+rVV10", "starting_structure": "a measured one from the Crystallography Open Database"}, "ground_state": {"method": "r²SCAN+rVV10", "program": "dft", "energy_above_hull_meV_per_atom": 300, "magnetic_order": "none"}, "notes_on_the_results": {"notes": ["Electrons, whose edge lies at a point near k = (0, 0.42, 0): 4.63 mₑ along a, 12.7 along b and 85 along c, with a harmonic mean of 9.80. Their density-of-states mass, with all bands and valleys, is 9.42 mₑ. At the edge's own wavevector, the next band lies 0.01 eV higher. Among the states within 0.1 eV of the edge, that vertical distance falls to zero.", "The remaining notes are on the crystal's structure and ground state.", "Its volume ends 5% smaller than in the measured structure from which it began. The calculation leaves out thermal and zero-point expansion."], "on_the_method": {"known_error": "We have no test on crystals of molecules or on bands as narrow as its electrons' and holes', whose masses depend strongly on the functional, and whose real carriers often hop as small polarons."}}, "run_times": {"this_property": ["r²SCAN+rVV10 single point with band energies, 6 runs (56 atoms, 18 k-points): from 11 s (bands at 1 k-point) to 3.4 min (bands at 320 k-points) on 16 vCPUs, summing to 10 min.", "BoltzTraP2, band interpolation and Boltzmann transport (56 atoms, 8 bands, 266 irreducible k-points): 4 s on 4 vCPUs (AMD EPYC).", "Together these used 2.7 vCPU-hours."]}}